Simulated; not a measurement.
{"formula": "Bi4Po3Se3", "space_group": "Cm", "property": "Bader charges", "method": {"name": "r²SCAN+rVV10, with Bader's analysis of the density", "program": "our DFT code", "known_error": "In our tests on over 100 crystals, our DFT code's and VASP's mean charges of an element differed by 0.01 e in the median, and by about 0.3 e at most, in perchlorates, where our DFT code's match a calculation with all the electrons."}, "notes": ["Sites are numbered by element in the order of the structure's list, and are given only where an element's atoms differ by 0.05 e or more.", "A Bader charge is not an oxidation state: in a salt it's usually smaller, and in an alloy it also counts how the atoms share the space.", "Our own script averages the atoms' charges, and gives any maximum of the density on a bond between two like atoms of a non-metal or metalloid to those atoms.", "The values leave out spin–orbit coupling.", "The remaining notes are on the crystal's structure and ground state.", "Nearly all the compounds of Po from which the hull is built are copies of like elements' compounds, so a missing competing phase is likelier than usual.", "Without spin–orbit coupling, the gap in r²SCAN+rVV10 of a compound of Pb, Bi or Po can be far wider than the real one, as it is in PbTe and Bi₂Te₃.", "With spin–orbit coupling a gap in r²SCAN+rVV10 is usually too narrow, so it needn't be nearer the real one than the gap without."], "structure": {"cell": {"a": 20.601, "b": 4.313, "c": 7.461, "beta": 97.02}, "sites": [["Bi", "2a", 0, 0, 0], ["Bi", "2a", 0.1791, 0, 0.3868], ["Bi", "2a", 0.4963, 0, 0.4993], ["Bi", "2a", 0.6779, 0, 0.8993], ["Po", "2a", 0.4077, 0, 0.8077], ["Po", "2a", 0.7691, 0, 0.59], ["Po", "2a", 0.9066, 0, 0.2978], ["Se", "2a", 0.0907, 0, 0.6976], ["Se", "2a", 0.2523, 0, 0.0859], ["Se", "2a", 0.5884, 0, 0.1975]], "relaxed_in": "r²SCAN+rVV10", "starting_structure": "a guess, made by putting other elements into another crystal's structure, with its cell estimated from like compounds, by learned potentials and a fit to DFT's volumes"}, "values": {"mean_charges_e": {"Bi": 0.83, "Po": -0.29, "Se": -0.82}, "charges_of_unlike_sites_e": {"Bi1": 0.73, "Bi2": 0.87, "Bi3": 0.73, "Bi4": 1.0, "Po1": -0.28, "Po2": -0.33, "Po3": -0.26, "Se1": -0.88, "Se2": -0.73, "Se3": -0.85}, "mean_basin_volumes_Å3": {"Bi": 26.7, "Po": 41.8, "Se": 32.2}}, "ground_state": {"method": "r²SCAN+rVV10", "program": "our DFT code", "energy_above_hull_meV_per_atom": 3, "magnetic_order": "none"}, "run_times": {"this_property": ["Our DFT code, r²SCAN+rVV10 single point with Bader charges (10 atoms, 135 k-points): 36 s on 16 vCPUs (Intel Xeon)."]}}